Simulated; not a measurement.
{"formula": "EuMoO4Cl", "space_group": "P-1", "property": "magnetic ordering temperature, exchange couplings and magnons", "method": {"name": "r²SCAN+U (U = 5.4 eV on Eu) linear response, with a classical Monte Carlo", "program": "The DFT code and UppASD 6.0.2", "known_error": "Our tests had too few crystals with such spins to give its error."}, "notes": ["These values belong to the calculated collinear order, which may well not be the real one, and another order would have others.", "The spins are turned slightly, with all the electrons free to relax, and the energy is mapped on E = −Σ J e·e over pairs of unit vectors, so a positive J favours parallel spins.", "The response is on a k-mesh of 40 points, with 292 empty bands and a smearing of 0.05 eV.", "The Curie–Weiss temperature is much rougher than an ordering temperature, and can have the wrong sign where couplings compete.", "With the same couplings, quantum spins S would have mean-field and Curie–Weiss temperatures (S + 1)/S times as large as these classical ones.", "The model leaves out the spins' dipolar energy, which matters where they order at a few kelvin.", "With a U the couplings and magnons may still be too strong. Classical spins order too low, which can hide that in the temperature.", "The remaining notes are on the crystal's structure and ground state.", "r²SCAN puts Eu's filled 4f levels too high, which narrows the gap of a compound of divalent Eu or closes it, and its volume can be 5% too small. It also binds trivalent Eu too weakly, by about 0.6 eV for each Eu atom beyond its usual error, in our test against measurement.", "Beside the open 4f shell of trivalent Ce, Eu or Yb, the gap in r²SCAN usually opens at the 4f levels, and was 4 to 8 times too narrow in our tests on five oxides.", "r²SCAN can choose the wrong magnetic order, or give one to a crystal that really has none."], "caution": "Some of these results are doubtful; see the notes after them.", "structure": {"cell": {"a": 6.309, "b": 6.467, "c": 6.926, "alpha": 75.81, "beta": 76.96, "gamma": 70.75}, "sites": [["Eu", "2i", 0.2285, 0.2211, 0.3782], ["Mo", "2i", 0.3692, 0.3586, 0.7641], ["O", "2i", 0.1134, 0.4937, 0.662], ["O", "2i", 0.3137, 0.2834, 0.0263], ["O", "2i", 0.4516, 0.4695, 0.3013], ["O", "2i", 0.4856, 0.1186, 0.6466], ["Cl", "2i", 0.0004, 0.9763, 0.2673]], "relaxed_in": "r²SCAN", "starting_structure": "a calculated one from the Materials Project"}, "values": {"curie_temperature_K": null}, "ground_state": {"method": "r²SCAN", "program": "dft", "energy_above_hull_meV_per_atom": 0, "magnetic_order": "ferromagnetic", "kind_of_order_is_decided_in_this_method": false}, "notes_on_the_results": {"notes": ["None of the figures below is given as a value, since its Eu has the moment of the trivalent ion, whose real orbital moment cancels its spin, so that the real crystal may lack the model's spins on Eu.", "In this calculation it is an insulator. Its spins are Eu 6.00 μB, with what they induce around them.", "The chief couplings in meV, each with the first atom's number of such neighbours: Eu–Eu −0.14 (1 at 4.07 Å), +0.02 (1 at 4.26 Å), +0.10 (1 at 4.50 Å), +0.02 (2 at 6.31 Å), +0.01 (1 at 6.34 Å), +0.01 (2 at 6.47 Å).", "All of one atom's couplings add up to: Eu +0.04 meV. The model fades them out between 7 and 14 Å, and each sum is of the faded ones, though the chief couplings are given whole.", "Cooled in UppASD, the model ends in another collinear order, 0.12 meV per spin below this order. That gain is 84.9% of the cooled state's energy. In that state the Eu–Eu pairs at 4.07 Å that are parallel in this order have a mean cosine of −1.00, and the Eu–Eu pairs at 6.31 Å that are parallel in this order have a mean cosine of −1.00.", "In a classical Monte Carlo (UppASD) the cooled state orders at 0.63 K, against 1.1 K in mean field. That state isn't the collinear order that was calculated. Couplings from small turns may not hold so far from the calculated order, so they suggest only that turning some spins would lower it. The Curie–Weiss temperature is +0.17 K for these classical spins.", "In our tests this response put near neighbours' couplings up to about 4 meV too far in favour of the order that it started from. With couplings as weak as these, that can decide whether the order is stable, and raise its temperature and its magnons' energies and speeds.", "The remaining notes are on the crystal's structure and ground state.", "The crystal's relaxation began in space group C2/m with 14 atoms in the primitive cell, and didn't keep that symmetry.", "Its Eu has a moment of about 6 μB, which marks it as trivalent, or nearly so. The real trivalent ion has no moment in its ground state, since its orbital moment, which is left out here, cancels its spin. r²SCAN also puts its one empty majority-spin 4f level at or just above the Fermi level, which closes any real gap or makes it far too narrow.", "The magnetic order is undecided, since the lowest states are too close to rank with confidence.", "The gap depends on the order: in r²SCAN and on the same k-points, another state, with opposed spins and no net moment, has a gap that is 0.07 eV wider."]}, "run_times": {"this_property": ["r²SCAN+U single point (28 atoms, 36 k-points, spin-polarised, light settings): 34 s on 16 vCPUs (Intel Xeon).", "r²SCAN+U single point with exchange couplings (28 atoms, 40 k-points, spin-polarised): 18 min on 32 vCPUs (Intel Xeon).", "UppASD, classical Heisenberg Monte Carlo temperature scan with the model's ground state (4 spins and 176 couplings per cell, supercells of some thousands of spins): 36 s on 16 vCPUs (AMD EPYC).", "Together these used 10 vCPU-hours."]}}